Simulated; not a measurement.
{"formula": "Mg2Ir3Si", "space_group": "Cmmm", "property": "relaxed structure and formation energy", "method": {"name": "r²SCAN", "program": "our DFT code", "known_error": "On alloys and other crystals with few anions or none in our tests, it missed measured formation enthalpies by 0.05 eV per atom and volumes by 1.5% on average. Its competing phases and elements may have used any of our builds. Put on one zero, their energies agreed within 0.13 meV per atom in nine of ten, but about one magnetic run in fifty ended in another state."}, "notes": ["A learned potential took the relaxation's first steps, and DFT finished it. No distortion of lower symmetry was looked for, except any that an order of spins or orbitals brings, so the crystal may be unstable against one.", "The values with spin–orbit coupling rest on a further run, with no atom moved. All the others leave it out. In our tests on six compounds, our DFT code and VASP differed by 0.01 eV per atom on average in the coupling's effect on the formation energy.", "The hull is built from a list of measured and predicted phases of these elements, in the same method. Most of those were relaxed by a learned potential and then loosely by DFT, which in a few left the potential's cell as it was.", "In our tests the cohesive energies of 22 transition metals missed by 0.4 eV per atom on average, and a compound carries its elements' errors in proportion.", "The states at the Fermi level are averaged over about 0.1 eV.", "A label such as Ir1 counts that element's sites, in the structure's order.", "The formation energy is relative to hcp Mg, fcc Ir and diamond Si."], "structure": {"cell": {"a": 4.333, "b": 12.821, "c": 3}, "sites": [["Mg", "4i", 0, 0.3281, 0], ["Ir", "2c", 0.5, 0, 0.5], ["Ir", "4j", 0, 0.1522, 0.5], ["Si", "2a", 0, 0, 0]], "relaxed_in": "r²SCAN", "before_relaxation": {"source": "a guess, made by putting other elements into another crystal's structure, and relaxing or resizing it with learned potentials", "space_group": "Cmmm", "cell": {"a": 4.335, "b": 12.847, "c": 2.999}, "sites": [["Mg", "4i", 0, 0.3277, 0], ["Ir", "2c", 0.5, 0, 0.5], ["Ir", "4j", 0, 0.1513, 0.5], ["Si", "2a", 0, 0, 0]]}}, "values": {"formation_energy_eV_per_atom": -0.611, "energy_above_hull_meV_per_atom": 0, "cohesive_energy_eV_per_atom": 5.52, "band_gap_eV": 0.0, "states_at_fermi_level_per_eV_per_atom": 0.18, "unenhanced_sommerfeld_coefficient_mJ_per_K2_per_mol_of_atoms": 0.42, "density_g_per_cm3": 13.02, "volume_Å3_per_atom": 13.89, "magnetic_order": "none", "formation_energy_with_spin_orbit_eV_per_atom": -0.583, "band_gap_with_spin_orbit_eV": 0.0, "states_at_fermi_level_with_spin_orbit_per_eV_per_atom": 0.18, "dimensions_of_bonding": 3, "is_polar": false, "nearest_neighbours_Å": {"Ir–Si": 2.46, "Mg–Ir": 2.65}, "neighbours": {"Mg": "8 Ir (4 at 2.65, 2 at 2.67 and 2 at 2.71 Å) and 4 Mg (2 at 2.95 and 2 at 3.00 Å)", "Ir1": "4 Si at 2.64 Å, 4 Mg at 2.67 Å and 6 Ir (4 at 2.92 and 2 at 3.00 Å)", "Ir2": "2 Si at 2.46 Å, 6 Mg (4 at 2.65 and 2 at 2.71 Å) and 4 Ir (2 at 2.92 and 2 at 3.00 Å)", "Si": "8 Ir (4 at 2.46 and 4 at 2.64 Å)"}, "shortest_distances_of_other_pairs_Å": {"Si–Si": 3.0, "Mg–Si": 3.09}, "lowest_mixture_of_other_formulas": [{"formula": "Mg3Ir4Si", "space_group": "I4/mmm", "share_of_atoms": 0.667, "formation_energy_eV_per_atom": -0.535, "structure_is_by_analogy": true}, {"formula": "MgIr4Si2", "space_group": "Pnma", "share_of_atoms": 0.194, "formation_energy_eV_per_atom": -0.646, "structure_is_by_analogy": true}, {"formula": "Mg2Ir2Si", "space_group": "C2/m", "share_of_atoms": 0.139, "formation_energy_eV_per_atom": -0.639, "structure_is_from": "our own calculations"}], "energy_above_that_mixture_meV_per_atom": -40}, "notes_on_the_results": {"notes": ["Learned potentials relaxed some other structures of this formula and put them higher, and DFT didn't calculate them. The nearest is in space group R-3m, and is estimated to lie about 80 meV per atom higher.", "The relaxed crystal is itself among the listed phases, one built by analogy with a form of Mg₂Ir₃Sn.", "No lower state came from starting with parallel spins."]}, "run_times": {"relaxation_and_ground_state": ["The learned potential PET-MAD, first guess at the structure, which DFT may not use (6 atoms): 11 s on 4 vCPUs (AMD EPYC).", "Our DFT code, r²SCAN single point, 5 runs (6 atoms): from 8 s (120 k-points, spin-polarised) to 15 s (1,080 k-points) on 4 vCPUs (AMD EPYC), summing to 56 s.", "Our DFT code, r²SCAN relaxation (6 atoms, 432 k-points, 5 steps): 13 s on 4 vCPUs (AMD EPYC).", "Our DFT code, r²SCAN relaxation (6 atoms, 1,080 k-points, 5 steps): 9 s on 16 vCPUs (AMD EPYC).", "Our DFT code, r²SCAN single point with band energies (6 atoms, 486 k-points, bands at 406 k-points): 8 s on 16 vCPUs (AMD EPYC).", "Our DFT code, r²SCAN single point with density of states (6 atoms, 256 k-points, 2,048-point k-mesh for the density of states): 14 s on 4 vCPUs (AMD EPYC).", "Our DFT code, r²SCAN+SOC single point with density of states (6 atoms, 256 k-points, 2,048-point k-mesh for the density of states): 19 s on 16 vCPUs (AMD EPYC).", "Together these used 16 vCPU-minutes."]}}